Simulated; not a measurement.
{"formula": "Ce2O3", "space_group": "P-3m1", "property": "effective masses", "method": {"name": "r²SCAN+U without spin–orbit coupling or phonons, as the bare bands' conductivity masses, averaged over each edge's carriers at 300 K", "program": "The DFT code and BoltzTraP2 26.3.1"}, "notes": ["A carrier's mass is the harmonic mean over directions.", "The distance to the next band is the least at one k-point, among the states within 0.1 eV of the edge.", "The moments are held in their order, which a real crystal may have lost at 300 K. Another order, even of nearly the same energy, can halve or double a heavy mass.", "Values are capped at 50 mₑ. A heavier mass is only rough, and the interpolation's noise can make it far too light.", "These masses can depend strongly on the U, and with the same U two codes differed by a quarter in one of our tests. Real carriers in such a crystal may hop as small polarons, which are left out.", "The remaining notes are on the crystal's structure and ground state.", "A real form can lie above another if it is made at high pressure or temperature. DFT can also misrank two forms, as r²SCAN puts rutile above anatase, and hcp Co above bcc.", "In our tests on UO₂, CeO₂ and CeF₃, the gap in r²SCAN+U was about 1 to 3 eV too narrow (against the measured gaps in Chen and Kaltsoyannis, J. Phys. Chem. C 126, 11426, 2022; Lukens et al., Chemical Science, 2023; and Itoh et al., Journal of Luminescence, 2009).", "r²SCAN+U can choose the wrong magnetic order, or give one to a crystal that really has none."], "caution": "Some of these results are doubtful; see the notes after them.", "structure": {"cell": {"a": 3.877, "c": 6.091}, "sites": [["Ce", "2d", "1/3", "2/3", 0.2458], ["O", "1a", 0, 0, 0], ["O", "2d", "1/3", "2/3", 0.6457]], "relaxed_in": "r²SCAN+U (U = 1 eV on Ce)", "starting_structure": "a calculated one from the Materials Project"}, "values": {"electron_mass_mₑ": 2.4, "electron_masses_by_direction_mₑ": {"in the ab plane": 3.4, "along c": 1.5}, "electron_density_of_states_mass_mₑ": 6.2, "effective_density_of_conduction_states_at_300_K_per_cm3": 3.9e+20, "conduction_bottom_at": "K", "distance_to_the_next_conduction_band_of_its_spin_eV": 0.48, "hole_mass_mₑ": 43, "hole_masses_by_direction_mₑ": {"in the ab plane": "over 50", "along c": 17}, "hole_density_of_states_mass_mₑ": 38, "effective_density_of_valence_states_at_300_K_per_cm3": 5.8e+21, "valence_top_at": "K", "distance_to_the_next_valence_band_of_its_spin_eV": 2.87}, "ground_state": {"method": "r²SCAN+U", "program": "dft", "energy_above_hull_meV_per_atom": 24, "magnetic_order": "antiferromagnetic"}, "notes_on_the_results": {"notes": ["Holes, whose edge lies at K: 200 mₑ in the ab plane and 16.8 along c, with a harmonic mean of 43.1. Their density-of-states mass, with all bands and valleys, is 37.6 mₑ. At the edge's own wavevector, the next band of its spin lies 3.00 eV lower. Among the states within 0.1 eV of the edge, that vertical distance falls to about 2.87 eV.", "HSE06 puts the valence top at Γ, so the holes' masses may differ from these.", "The gap of these bands, 1.33 eV, is well under HSE06's, 2.95, so their edges may be other states than the real ones, or have other shapes.", "The conduction band may be cerium's 4f, which r²SCAN misplaces.", "The remaining notes are on the crystal's structure and ground state.", "The crystal lies 24 meV per atom above another structure of this formula, one from the Materials Project in space group Ia-3."], "on_the_method": {"known_error": "We have no test on magnets or on bands as narrow as its holes', whose masses depend strongly on the functional and the U, and whose real carriers often hop as small polarons."}}, "run_times": {"this_property": ["r²SCAN+U single point with band energies, 3 runs (5 atoms, 576 k-points, spin-polarised): from 34 s (bands at 15 k-points) to 47 s (bands at 175 k-points) on 4 vCPUs (AMD EPYC), summing to 2.1 min.", "r²SCAN+U single point with band energies, 2 runs (5 atoms, 576 k-points, bands at 320 k-points, spin-polarised): 22 s each on 16 vCPUs (AMD EPYC).", "BoltzTraP2, band interpolation and Boltzmann transport (5 atoms, 4 bands, 244 irreducible k-points): 9 s on 4 vCPUs (Intel Xeon).", "Together these used 21 vCPU-minutes."]}}